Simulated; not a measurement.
{"film": "organosilicate glass (SiCOH) with one methyl group to three Si", "guest": "Pt", "method": "Plane-wave PAW DFT in our DFT code, at Γ, in fixed periodic cells with one added atom of the guest. Many starts were proposed by a learned potential, and r²SCAN found every structure here, with a cutoff of 330 eV, coarse grids and a held total spin. Energies are single points at those structures, with a free spin and the program's search for lower electronic states, in r²SCAN, r²SCAN+rVV10 and PBEsol at 570 eV, and in HSE06 and DD-PBE0 at 510 eV. (The cutoffs are smooth, and the program's warnings quote their upper ends, 10% higher.) Another method may prefer another site, spin or path than r²SCAN's. DD-PBE0 is PBE0 with 1/ε∞ of exact exchange, here 0.48. A full shell with a wide gap was tested for a magnetic state only in r²SCAN. There is no spin–orbit coupling, and no thermal or zero-point term. A cell's highest filled and lowest empty Kohn–Sham levels are given where they lie at the guest, shifted for its images, which can put them outside the gap.", "cells": "The film is modelled by 5 periodic cells, with no surface, which were chosen from 12 for a low energy and a wide gap. Each was built from chosen groups, with no dangling bond, by Wooten, Winer and Weaire's bond switching on our own rough springs, at a chosen 1.72 g/cm³, so its chemistry is assumed, and a deposited film has more defects. The learned potential PET-MAD-S 1.6 then relaxed each, with or without a brief anneal, and kept whichever of 60 or more local disturbances lowered it, and r²SCAN+rVV10 relaxed it to zero stress. This record uses 3 of them.", "check_against_measurements": "We found no measured energy of solution or charge level to check these against. Ten ions' bonds in silica, two silicate glasses and As₂Se₃ were a mean of 3.7% from those in X-ray absorption, and mostly too long, which missed our mark of 3%. The measured ions have compensating charges nearby, which these lack, and six are in a glass of another composition.", "known_errors": "Cells scatter by a median 0.14 eV, and in 10 trials another seed's first search moved the stablest energy by a mean of 0.15 eV (each about 6% of a typical one), and at worst by 0.65 eV. In cells four times as large, 9 energies at charge +1 moved by a mean of 0.02 eV (about 1%), 16 at +2 by 0.10 eV (2%), and 10 at higher charges by 0.25 eV (5%), and at worst by 0.53 eV. About a tenth of charged sites have a potential that is centred away from the guest, and can be further off. VASP's r²SCAN, at the same structures, differed from 21 energies of solution by a mean of 0.04 eV (1.5%). A search twice as hard found a site over 0.1 eV lower for 16 of 81 charges, and ended that much higher for 3. Real films have rarer and deeper sites, and other defects, than a few small cells do, and their density may differ.", "film_alone": {"atoms_in_a_cell": {"Si": 30, "C": 10, "O": 55, "H": 30}, "density_g_per_cm3": 1.79, "r²SCAN_permittivity_at_Γ_as_a_median_of_three_cells": {"static": 3.27, "optical": 2.07}, "gap_at_Γ_eV": {"r²SCAN": 6.36, "r²SCAN+rVV10": 6.22, "PBEsol": 5.68, "HSE06": 7.25, "DD-PBE0": 10.12}}, "definitions": "An energy of solution is that of moving one atom from its own crystal (fcc Pt, relaxed in each semilocal method on a dense mesh), or from the vacuum, to the lowest site found in a cell. Any electrons go to or from the middle of that method's gap. A real contact sets another Fermi level, and each eV higher adds the charge × 1 eV, so a negative energy needn't mean that the metal dissolves. A charge is the whole cell's, and needn't be the guest's oxidation state. Its images are corrected by Kumagai and Oba's scheme. Charges from −1 to +2 were tried. A learned potential relaxed over 100 starts in a cell, in its voids and its bonds, and at each charge r²SCAN relaxed the lowest few and some others. The guest replaces no atom, so a slow reaction with the film could end lower. A charge has values only if r²SCAN leaves no loose electron, hole or spin in the film in at least half of the cells, though the film's own bonds may take up or give a pair of electrons. A level under 0 or over the gap lies in a band. Two of the film's atoms count as bonded up to 0.33 Å over their covalent radii's sum, unless both are Si, Ge, B or P and they share two or more N, O or C neighbours. A bond is listed as broken or made only if their distance also changes by over 0.5 Å, and a metal's contacts with metals, Si or Ge aren't listed.", "stablest_charge_at_mid-gap": {"r²SCAN": "0", "r²SCAN+rVV10": "0", "PBEsol": "0", "HSE06": "0", "DD-PBE0": "0"}, "its_mean_energy_of_solution_eV": {"from_its_crystal": {"r²SCAN": 2.05, "r²SCAN+rVV10": 2.15, "PBEsol": 2.26}, "from_the_free_atom": {"r²SCAN": -3.62, "r²SCAN+rVV10": -3.96, "PBEsol": -4.16, "HSE06": -2.92, "DD-PBE0": -2.47}}, "references'_moments_μB": {"the_free_atom": 2.0}, "mean_charge_levels_over_the_valence_edge_eV": {"r²SCAN": {"+2/+1": 0.8, "+1/0": 1.26, "0/−1": 5.62}, "r²SCAN+rVV10": {"+2/+1": 0.82, "+1/0": 1.27, "0/−1": 5.64}, "PBEsol": {"+2/+1": 0.82, "+1/0": 0.85, "0/−1": 5.31}, "HSE06": {"+2/+1": 1.61, "+1/0": 1.96, "0/−1": 6.34}, "DD-PBE0": {"+2/+1": 3.19, "+1/0": 3.79, "0/−1": 8.23}}, "methods_agree_on": {"the_stablest_charge": true, "the_sign_from_its_crystal": true, "the_sign_from_the_free_atom": true}, "by_charge": {"−1": {"mean_from_its_crystal_eV": {"r²SCAN": 4.48, "r²SCAN+rVV10": 4.68, "PBEsol": 4.72}, "mean_from_the_free_atom_eV": {"r²SCAN": -1.18, "r²SCAN+rVV10": -1.43, "PBEsol": -1.69, "HSE06": -0.2, "DD-PBE0": 0.71}, "r²SCAN_lowest_sites": {"cell 1": {"from_its_crystal_eV": 4.5, "charge_correction_in_that_eV": 0.54, "film's_bonds_changed": {"broken": {"Si–C": 1}}, "neighbours_Å": "C 2.06, Si 2.21", "guest's_Bader_charge_e": -0.92, "cell's_moment_μB": 1.0, "guest's_Hirshfeld_moment_μB": 0.51, "highest_filled_level": {"over_the_film's_valence_edge_eV": 5.35, "share_on_the_guest": 0.4}, "lowest_empty_level": {"over_the_film's_valence_edge_eV": 6.57, "share_on_the_guest": 0.41}, "atoms_within_3.6_Å_of_the_guest_xyz": "C -0.94 -1.70 0.69; Si -0.60 0.92 -1.91; H 1.52 2.13 -0.15; H -1.93 -1.44 1.06; H -0.37 -2.12 1.53; H -1.02 -2.45 -0.10; O -0.43 -0.14 -3.18; O -2.26 1.22 -1.97; H 0.76 -0.24 3.37; O -0.01 2.33 -2.63; C 1.58 3.18 0.17"}, "cell 2": {"from_its_crystal_eV": 4.56, "charge_correction_in_that_eV": 0.54, "film's_bonds_changed": {"broken": {"Si–C": 1}}, "neighbours_Å": "C 2.06, Si 2.21", "guest's_Bader_charge_e": -0.94, "cell's_moment_μB": 1.0, "guest's_Hirshfeld_moment_μB": 0.53, "highest_filled_level": {"over_the_film's_valence_edge_eV": 5.21, "share_on_the_guest": 0.44}, "lowest_empty_level": {"over_the_film's_valence_edge_eV": 6.51, "share_on_the_guest": 0.46}, "atoms_within_3.6_Å_of_the_guest_xyz": "C -1.80 0.89 0.48; Si 0.41 -2.02 -0.80; H -1.65 1.47 1.40; H -2.09 1.56 -0.34; H 0.70 2.53 -0.03; H -2.59 0.16 0.64; O -0.41 -3.22 0.09; O -0.06 -2.32 -2.37; O 1.96 -2.66 -0.90; H 1.33 2.77 1.60; C 0.94 3.29 0.72"}, "cell 3": {"from_its_crystal_eV": 4.4, "charge_correction_in_that_eV": 0.53, "film's_bonds_changed": {"broken": {"Si–C": 1}}, "neighbours_Å": "C 2.06, Si 2.21", "guest's_Bader_charge_e": -0.94, "cell's_moment_μB": 1.0, "guest's_Hirshfeld_moment_μB": 0.51, "highest_filled_level": {"over_the_film's_valence_edge_eV": 5.27, "share_on_the_guest": 0.41}, "lowest_empty_level": {"over_the_film's_valence_edge_eV": 6.53, "share_on_the_guest": 0.42}, "atoms_within_3.6_Å_of_the_guest_xyz": "C 0.92 -0.97 -1.57; Si -0.80 2.05 -0.20; H 1.40 0.53 2.07; H 1.16 -2.00 -1.26; H 0.25 -1.02 -2.43; H 1.83 -0.45 -1.86; H -0.58 -2.34 1.20; H -1.32 -2.50 -1.21; O -1.12 2.34 -1.85; O 0.19 3.34 0.19; O -2.26 2.52 0.49"}}}, "0": {"mean_from_its_crystal_eV": {"r²SCAN": 2.05, "r²SCAN+rVV10": 2.15, "PBEsol": 2.26}, "mean_from_the_free_atom_eV": {"r²SCAN": -3.62, "r²SCAN+rVV10": -3.96, "PBEsol": -4.16, "HSE06": -2.92, "DD-PBE0": -2.47}, "r²SCAN_lowest_sites": {"cell 1": {"from_its_crystal_eV": 2.09, "film's_bonds_changed": {"broken": {"Si–C": 1}}, "neighbours_Å": "H 1.93, C 2.00, Si 2.23, O 2.56", "guest's_Bader_charge_e": -0.57, "cell's_moment_μB": 0, "highest_filled_level": {"over_the_film's_valence_edge_eV": 1.85, "share_on_the_guest": 0.82}, "lowest_empty_level": {"over_the_film's_valence_edge_eV": 5.98, "share_on_the_guest": 0.3}, "atoms_within_3.6_Å_of_the_guest_xyz": "H -0.72 -1.65 0.70; C 0.88 1.73 -0.45; Si 0.16 0.50 2.17; C -0.85 -2.35 -0.18; H 1.27 1.58 -1.47; O -0.97 -0.40 -2.34; H 0.14 2.54 -0.46; H 1.71 2.01 0.20; H 0.08 -2.88 -0.34; Si -1.64 -1.79 -1.76; O -1.18 -0.09 2.91; O 0.24 2.10 2.50; O 1.39 -0.20 2.99; H -1.57 -3.05 0.27; O -2.61 1.57 -1.81; Si -1.72 0.92 -2.97"}, "cell 2": {"from_its_crystal_eV": 2.17, "film's_bonds_changed": {"broken": {"Si–C": 1}}, "neighbours_Å": "C 2.00, Si 2.22, O 2.38", "guest's_Bader_charge_e": -0.58, "cell's_moment_μB": 0, "highest_filled_level": {"over_the_film's_valence_edge_eV": 2.0, "share_on_the_guest": 0.81}, "lowest_empty_level": {"over_the_film's_valence_edge_eV": 5.78, "share_on_the_guest": 0.37}, "atoms_within_3.6_Å_of_the_guest_xyz": "C -1.97 0.33 0.09; Si 0.37 2.17 0.28; O 2.17 -0.97 -0.04; H -2.41 -0.66 -0.04; H -2.27 0.73 1.06; H -2.34 1.00 -0.69; H 0.20 -1.46 -2.50; H -0.26 -0.29 2.91; O 1.16 2.36 1.71; O 1.31 2.73 -0.93; H 0.15 -2.88 -1.44; C 0.76 -2.32 -2.15; Si 2.39 -1.85 -1.44; O -0.89 3.22 0.32; Si 3.33 -0.15 0.81; Si 1.61 1.30 2.87; O 2.73 0.27 2.24; H -0.01 -3.16 1.61; H -2.30 -0.34 -2.71"}, "cell 3": {"from_its_crystal_eV": 1.88, "film's_bonds_changed": {"broken": {"Si–C": 1}}, "neighbours_Å": "C 2.00, Si 2.21, O 2.30", "guest's_Bader_charge_e": -0.55, "cell's_moment_μB": 0, "highest_filled_level": {"over_the_film's_valence_edge_eV": 2.23, "share_on_the_guest": 0.82}, "lowest_empty_level": {"over_the_film's_valence_edge_eV": 5.97, "share_on_the_guest": 0.4}, "atoms_within_3.6_Å_of_the_guest_xyz": "C -1.70 0.98 -0.35; Si -0.89 -0.65 1.91; O 2.04 -1.05 -0.13; H -1.62 1.29 -1.41; H -1.80 1.87 0.27; H -2.61 0.38 -0.25; Si 1.64 -2.64 -0.17; O -2.07 -1.78 1.66; O -1.50 0.58 2.78; O 0.58 -2.87 -1.36; O 0.16 -1.41 2.94; H 1.24 2.20 2.09; Si 3.41 -0.16 0.24; O 3.13 1.35 -0.29; H -0.40 2.84 2.00; O 1.05 -3.16 1.22; H 0.83 3.39 0.86"}}}, "+1": {"mean_from_its_crystal_eV": {"r²SCAN": 3.96, "r²SCAN+rVV10": 4.0, "PBEsol": 4.26}, "mean_from_the_free_atom_eV": {"r²SCAN": -1.7, "r²SCAN+rVV10": -2.11, "PBEsol": -2.16, "HSE06": -1.25, "DD-PBE0": -1.19}, "r²SCAN_lowest_sites": {"cell 1": {"from_its_crystal_eV": 3.73, "charge_correction_in_that_eV": 0.42, "film's_bonds_changed": {"broken": {"Si–C": 1}}, "neighbours_Å": "C 2.02, Si 2.27, O 2.44, O 2.48, O 2.61", "guest's_Bader_charge_e": -0.04, "cell's_moment_μB": 1.0, "guest's_Hirshfeld_moment_μB": 0.73, "highest_filled_level": {"over_the_film's_valence_edge_eV": -0.47, "share_on_the_guest": 0.46}, "lowest_empty_level": {"over_the_film's_valence_edge_eV": 1.25, "share_on_the_guest": 0.69}, "atoms_within_3.6_Å_of_the_guest_xyz": "C 0.42 -1.97 0.19; Si 2.24 0.29 0.12; O -0.39 0.89 2.23; O -0.94 2.28 0.18; H -0.48 -2.41 0.61; H 0.58 -2.35 -0.82; O -2.22 -0.82 -1.09; H 1.27 -2.18 0.83; O -2.41 -0.58 1.51; Si -0.48 2.48 1.75; O 2.48 1.89 -0.09; O 2.95 -0.61 -1.01; Si -1.53 -0.17 2.80; O 2.86 -0.15 1.56; Si -3.28 -0.74 0.16; O 0.32 1.10 -3.29"}, "cell 2": {"from_its_crystal_eV": 4.32, "charge_correction_in_that_eV": 0.46, "film's_bonds_changed": {"broken": {"Si–C": 1}}, "neighbours_Å": "C 2.02, H 2.08, Si 2.33, O 2.33", "guest's_Bader_charge_e": -0.03, "cell's_moment_μB": 1.0, "guest's_Hirshfeld_moment_μB": 0.72, "lowest_empty_level": {"over_the_film's_valence_edge_eV": 0.39, "share_on_the_guest": 0.64}, "atoms_within_3.6_Å_of_the_guest_xyz": "C -1.98 0.38 0.03; H -0.16 -0.29 2.06; Si 0.37 2.30 0.03; O 2.14 -0.91 -0.20; H -2.44 -0.61 0.00; H -2.28 0.96 -0.85; H -2.29 0.91 0.93; H 0.05 -1.18 -2.48; C 0.17 0.30 2.96; O 1.23 2.43 1.40; O 1.19 2.53 -1.32; H 0.01 -2.71 -1.55; C 0.60 -2.10 -2.24; Si 1.64 1.35 2.57; Si 2.31 -1.78 -1.64; O -0.90 3.29 0.09; H 0.00 -3.14 1.34; Si 3.38 -0.10 0.57; H -0.70 0.88 3.27; O 2.81 0.37 2.01"}, "cell 3": {"from_its_crystal_eV": 3.84, "charge_correction_in_that_eV": 0.45, "film's_bonds_changed": {"broken": {"Si–C": 1}}, "neighbours_Å": "C 2.01, O 2.28, Si 2.31, O 2.61", "guest's_Bader_charge_e": 0.01, "cell's_moment_μB": 1.0, "guest's_Hirshfeld_moment_μB": 0.77, "lowest_empty_level": {"over_the_film's_valence_edge_eV": 0.63, "share_on_the_guest": 0.73}, "atoms_within_3.6_Å_of_the_guest_xyz": "C -1.77 0.78 -0.53; O 2.12 -0.83 0.16; Si -0.95 -0.55 2.04; H -1.77 0.77 -1.63; H -1.76 1.81 -0.16; O 0.50 -2.34 -1.04; H -2.66 0.26 -0.16; Si 1.74 -2.42 0.03; O -2.12 -1.62 1.73; O -1.44 0.78 2.78; O 0.17 -1.27 2.98; O 3.02 1.60 -0.22; H 1.22 2.36 2.22; Si 3.46 0.16 0.37; O 1.17 -3.05 1.38"}}}, "+2": {"mean_from_its_crystal_eV": {"r²SCAN": 6.34, "r²SCAN+rVV10": 6.29, "PBEsol": 6.28}, "mean_from_the_free_atom_eV": {"r²SCAN": 0.67, "r²SCAN+rVV10": 0.18, "PBEsol": -0.14, "HSE06": 0.77, "DD-PBE0": 0.68}, "r²SCAN_lowest_sites": {"cell 1": {"from_its_crystal_eV": 6.35, "charge_correction_in_that_eV": 1.51, "film's_bonds_changed": {"broken": {"Si–C": 1}, "made": {"Si–O": 1}}, "neighbours_Å": "C 2.00, O 2.06, O 2.07", "guest's_Bader_charge_e": 0.48, "cell's_moment_μB": 0, "highest_filled_level": {"over_the_film's_valence_edge_eV": -0.79, "share_on_the_guest": 0.78}, "lowest_empty_level": {"over_the_film's_valence_edge_eV": 2.64, "share_on_the_guest": 0.49}, "atoms_within_3.6_Å_of_the_guest_xyz": "C 1.82 0.70 0.45; O 0.44 -1.87 0.73; O -0.76 1.83 -0.61; H 2.52 0.18 -0.20; H 2.00 0.48 1.50; H 1.81 1.77 0.26; Si -1.80 2.04 0.71; O -2.69 0.72 0.88; Si 0.41 -2.86 -0.65; Si -0.42 -2.08 2.18; O -1.07 -2.64 -1.26; H 1.50 -1.46 -2.32; O -1.93 -1.60 1.93; Si -0.95 1.99 -2.28; O -0.98 2.44 2.01; Si -3.10 -0.83 1.12; O 0.44 1.65 -3.00; C 1.73 -2.39 -1.81; O 0.38 -1.22 3.25; O -2.10 0.93 -2.68"}, "cell 2": {"from_its_crystal_eV": 6.29, "charge_correction_in_that_eV": 1.68, "film's_bonds_changed": {"broken": {"Si–C": 1, "C–H": 1}, "made": {"C–O": 1}}, "neighbours_Å": "H 1.53, C 2.02, O 2.21, O 2.23, Si 2.29", "guest's_Bader_charge_e": 0.03, "cell's_moment_μB": 0, "lowest_empty_level": {"over_the_film's_valence_edge_eV": 1.94, "share_on_the_guest": 0.37}, "atoms_within_3.6_Å_of_the_guest_xyz": "H -0.60 -1.33 0.45; C 0.84 -1.01 -1.53; O 0.95 1.97 -0.25; O -0.15 1.30 1.81; Si -1.51 -0.45 -1.66; H 1.64 -0.41 -1.97; H 1.16 -2.01 -1.24; O -0.23 -1.18 -2.57; Si 0.74 2.61 1.27; O -2.05 0.89 -2.29; H 1.24 -2.98 0.95; O -2.64 -1.53 -1.49; Si 1.50 2.60 -1.70; Si -0.59 0.91 3.39; O 0.50 2.09 -2.85"}, "cell 3": {"from_its_crystal_eV": 6.37, "charge_correction_in_that_eV": 1.47, "film's_bonds_changed": {"broken": {"Si–C": 2}}, "neighbours_Å": "C 2.00, C 2.03, Si 2.32, O 2.33", "guest's_Bader_charge_e": -0.05, "cell's_moment_μB": 0, "highest_filled_level": {"over_the_film's_valence_edge_eV": -1.48, "share_on_the_guest": 0.68}, "lowest_empty_level": {"over_the_film's_valence_edge_eV": 2.56, "share_on_the_guest": 0.41}, "atoms_within_3.6_Å_of_the_guest_xyz": "C -0.90 1.75 0.37; C -1.38 -0.33 -1.45; Si -1.24 -1.06 1.64; O 1.66 -1.55 -0.49; H -0.53 2.43 -0.41; H -0.99 -1.18 -2.00; H -0.55 2.07 1.36; H -1.37 0.58 -2.05; H -2.37 -0.51 -1.05; H -1.99 1.73 0.36; O 2.69 0.82 -0.59; Si 3.07 -0.71 -0.11; O -0.16 -1.85 2.58; O -1.95 0.07 2.52; O -2.27 -2.16 1.04; O 1.37 1.79 -2.59; Si 1.27 -3.15 -0.54; O 3.13 -0.69 1.50"}}}}, "run_times": ["the guest's starting places, by geometry alone, 3 runs: 10 to 12 s each on 4 vCPUs (AMD EPYC 9755).", "relaxations with a learned potential, and not DFT, 24 runs (126 atoms): 5 to 33 s each on one shared H100.", "relaxations at each charge, in r²SCAN at the searches' cutoff, in our DFT code, 3 runs (126 atoms): 147 to 163 s each on one H100.", "single points in r²SCAN, then r²SCAN+rVV10, then PBEsol, with the search for lower states, in our DFT code, 15 runs (125 to 126 atoms): 50 to 290 s each on 8 vCPUs (AMD EPYC, AMD EPYC 9755, Intel Xeon).", "single points in HSE06, then DD-PBE0, with the search for lower states, in our DFT code, 3 runs (125 atoms): 14 to 23 s each on one H200.", "single points in HSE06, then DD-PBE0, with the search for lower states, in our DFT code, 12 runs (126 atoms): 27 to 60 s each on one H100.", "relaxations of the film with the guest taken out, in r²SCAN at the searches' cutoff, in our DFT code, 3 runs (125 atoms): 345 to 440 s each on 4 vCPUs (AMD EPYC 9755).", "single points in r²SCAN, with the search for lower states, in our DFT code (125 atoms): 73 s on 8 vCPUs (AMD EPYC 9755).", "the free atom in r²SCAN, in our DFT code (1 atoms): 597 s on 8 vCPUs (Intel Xeon).", "the free atom in r²SCAN+rVV10, in our DFT code (1 atoms): 1,055 s on 8 vCPUs (Intel Xeon).", "the free atom in PBEsol, in our DFT code (1 atoms): 42 s on 8 vCPUs (AMD EPYC).", "the free atom in HSE06, in our DFT code (1 atoms): 280 s on 8 vCPUs (Intel Xeon).", "the free atom in DD-PBE0, in our DFT code (1 atoms): 180 s on 8 vCPUs (AMD EPYC 9755).", "the guest's own crystal, relaxed in r²SCAN, in our DFT code (1 atoms): 18 s on 8 vCPUs (Intel Xeon).", "the guest's own crystal, relaxed in r²SCAN+rVV10, in our DFT code (1 atoms): 19 s on 8 vCPUs (Intel Xeon).", "the guest's own crystal, relaxed in PBEsol, in our DFT code (1 atoms): 13 s on 8 vCPUs (Intel Xeon)."]}